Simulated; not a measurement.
{"formula": "Sb2O3", "space_group": "Pccn", "property": "Mössbauer parameters", "of": {"nucleus": "121Sb"}, "method": {"name": "r²SCAN", "program": "dft", "known_error": "In our tests its isomer shifts missed 16 measured ones by 0.5 mm/s on average, and its quadrupole couplings missed 83 measured ones of various elements, three of them Sb's, by 10% in the median."}, "notes": ["The parameters are for atoms at rest. Velocities are for the γ ray of 37.13 keV. The coupling is eQVzz, for the ground level's tabulated quadrupole moment Q of −543 mb (Stone, IAEA, INDC(NDS)-0833, 2021).", "The isomer shift is against InSb, from the density at the nucleus by a straight line that is fitted to the measured shifts of 16 sites. In our tests that line put InSb itself at +0.47 mm/s, and not at zero. How well it ranks similar crystals hasn't been tested.", "Spin–orbit coupling is left out, which can move the gradients at and beside Sb. In our tests it moved some heavy elements' by next to nothing, and Bi's in Bi₂Se₃ by over half.", "The remaining notes are on the crystal's structure and ground state.", "The gap in r²SCAN is typically 20 to 30% too narrow, by our tests."], "caution": "The crystal's structure or ground state is in some doubt; see the notes after the results.", "structure": {"cell": {"a": 5.029, "b": 12.519, "c": 5.438}, "sites": [["Sb", "8e", 0.0465, 0.1274, 0.1786], ["O", "4c", 0.25, 0.25, 0.5247], ["O", "8e", 0.152, 0.0592, 0.8567]], "relaxed_in": "r²SCAN", "starting_structure": "a measured one from the Crystallography Open Database"}, "values": {"sites": {"Sb": {"isomer_shift_mm_per_s": -3.43, "quadrupole_coupling_mm_per_s": 16.57, "Vzz_1e21_V_per_m2": -37.8, "asymmetry": 0.36, "Vzz_axis": "at 52° to its shortest bond (to O)"}}}, "ground_state": {"method": "r²SCAN", "program": "dft", "energy_above_hull_meV_per_atom": 0, "magnetic_order": "none"}, "notes_on_the_results": {"notes": ["By Löwdin's projections, Sb's valence shell holds 1.68 s and 1.93 p electrons, of which the p orbital along the axis of Vzz holds 0.88 electrons, and the two across it 0.53 each on average. These counts move charge from anions to cations, so they compare only between sites with like neighbours, and to about 0.03 electron. In our tests such counts followed large changes of a gradient, but not always those of about 10%. In a few test crystals an s electron was worth about −19 mm/s of shift, and a p electron +1.", "The remaining notes are on the crystal's structure and ground state.", "The crystal's relaxation moved far from the starting structure."]}, "run_times": {"this_property": ["r²SCAN single point with electric field gradients (20 atoms, 120 k-points): 19 s on 4 vCPUs (AMD EPYC).", "r²SCAN single point (20 atoms, 120 k-points): 30 s on 4 vCPUs (AMD EPYC).", "Together these used 3.3 vCPU-minutes."]}}